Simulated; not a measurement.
{"formula": "Sr2CuTaO6", "space_group": "C2/m", "property": "spin–orbit splittings at the band edges", "method": {"name": "r²SCAN with spin–orbit coupling", "program": "dft", "known_error": "In our tests on 11 semiconductors with no atom heavier than tellurium, r²SCAN's split-off energies were typically 5% under the measured ones (in Carrier and Wei, arXiv:cond-mat/0403409), while its gaps are usually too narrow, and its spin splittings have had only one test against measurement (Sakano et al., arXiv:1205.3005)."}, "notes": ["The bands, and so the gap, were made self-consistent with spin–orbit coupling, with no atom moved.", "The crystal has an inversion, which with time reversal keeps every level twofold, so no band's spins are split.", "Coordinates of k are in the reciprocal axes of the conventional cell.", "The remaining notes are on the crystal's structure and ground state.", "In our tests on oxides and fluorides of Cu or Ag that is beyond divalent, the gap in r²SCAN was typically 45 to 65% narrower than HSE06's, which may itself be too wide."], "values": {"r²SCAN_gap_without_the_coupling_eV": 0.52, "r²SCAN_gap_with_the_coupling_eV": 0.53, "valence_top_at": "zone-boundary point k = (0, 0, 0.5)", "conduction_bottom_at": "Γ", "valence_spin_splitting_meV": 0, "valence_spin_splitting_coefficient_α_eV_Å": 0, "conduction_spin_splitting_meV": 0, "conduction_spin_splitting_coefficient_α_eV_Å": 0}, "structure": {"cell": {"a": 10.465, "b": 5.33, "c": 5.331, "beta": 120.96}, "sites": [["Sr", "4i", 0.2502, 0, 0.7323], ["Cu", "2a", 0, 0, 0], ["Ta", "2d", 0, 0.5, 0.5], ["O", "4i", 0.2856, 0, 0.2241], ["O", "8j", 0.0386, 0.2404, 0.2777]], "relaxed_in": "r²SCAN", "starting_structure": "a calculated one from the Alexandria database"}, "ground_state": {"method": "r²SCAN", "program": "dft", "energy_above_hull_meV_per_atom": 63, "magnetic_order": "none"}, "notes_on_the_results": {"notes": ["Without the coupling, neither edge is a threefold level that lies clear of the other bands, so no split-off energy is given."]}, "run_times": {"this_property": ["r²SCAN+SOC single point with band energies (10 atoms, 120 k-points, with a search for the band edges over many further k-points): 12 s on 16 vCPUs (AMD EPYC)."]}}